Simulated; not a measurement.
{"formula": "Mn3Pd4Pt", "space_group": "Cmmm", "property": "relaxed structure and formation energy", "method": {"name": "r²SCAN", "program": "dft", "known_error": "On magnetic metals in our tests, it missed measured formation enthalpies by 0.08 eV per atom and volumes by 2% on average. Its competing phases and elements may have used any of our builds. Put on one zero, their energies agreed within 0.13 meV per atom in nine of ten, but about one magnetic run in fifty ended in another state."}, "notes": ["A learned potential took the relaxation's first steps, and DFT finished it. No distortion of lower symmetry was looked for, except any that an order of spins or orbitals brings, so the crystal may be unstable against one.", "The values with spin–orbit coupling rest on a further run, with no atom moved and the spins started along c. All the others leave it out.", "The hull is built from a list of measured and predicted phases of these elements, in the same method. Most of those were relaxed by a learned potential and then loosely by DFT, which in a few left the potential's cell as it was.", "In our tests the cohesive energies of 22 transition metals missed by 0.4 eV per atom on average, and a compound carries its elements' errors in proportion.", "The states at the Fermi level are averaged over about 0.1 eV.", "A label such as Mn1 counts that element's sites, in the structure's order.", "The formation energy is relative to antiferromagnetic δ-Mn (lower in r²SCAN than its usual form), fcc Pd (ferromagnetic in r²SCAN, unlike the real metal; the moments lower that metal by about 10 meV per Pd atom) and fcc Pt.", "Our list of phases has no other structure of this formula, so none was compared.", "r²SCAN can give a metal moments that are too large, or that the real one lacks, and can choose the wrong order.", "r²SCAN's large moments on Mn made several metals' volumes over 5% too large in our tests."], "structure": {"cell": {"a": 7.506, "b": 7.924, "c": 3.998}, "sites": [["Mn", "2a", 0, 0, 0], ["Mn", "4j", 0, 0.2684, 0.5], ["Pd", "4e", 0.25, 0.25, 0], ["Pd", "4h", 0.2308, 0, 0.5], ["Pt", "2b", 0.5, 0, 0]], "relaxed_in": "r²SCAN", "before_relaxation": {"source": "a calculated one from the Open Quantum Materials Database", "space_group": "Cmmm", "cell": {"a": 7.306, "b": 8.138, "c": 4.075}, "sites": [["Mn", "2a", 0, 0, 0], ["Mn", "4j", 0, 0.2772, 0.5], ["Pd", "4e", 0.25, 0.25, 0], ["Pd", "4h", 0.223, 0, 0.5], ["Pt", "2b", 0.5, 0, 0]]}}, "values": {"formation_energy_eV_per_atom": -0.504, "energy_above_hull_meV_per_atom": 27, "cohesive_energy_eV_per_atom": 4.48, "band_gap_eV": 0.0, "states_at_fermi_level_per_eV_per_atom": 0.39, "unenhanced_sommerfeld_coefficient_mJ_per_K2_per_mol_of_atoms": 0.91, "density_g_per_cm3": 10.97, "volume_Å3_per_atom": 14.86, "magnetic_order": "ferrimagnetic", "kind_of_order_is_decided_in_this_method": true, "net_moment_μB_per_formula_unit": 4.11, "formation_energy_with_spin_orbit_eV_per_atom": -0.496, "band_gap_with_spin_orbit_eV": 0.0, "states_at_fermi_level_with_spin_orbit_per_eV_per_atom": 0.4, "dimensions_of_bonding": 3, "is_polar": false, "nearest_neighbours_Å": {"Mn–Pd": 2.65, "Mn–Pt": 2.71}, "neighbours": {"Mn1": "8 Pd (4 at 2.65 and 4 at 2.73 Å) and 4 Mn at 2.92 Å [cuboctahedron]", "Mn2": "2 Pt at 2.71 Å, 8 Pd (2 at 2.73, 2 at 2.74 and 4 at 2.75 Å) and 2 Mn at 2.92 Å [cuboctahedron]", "Pd1": "6 Mn (2 at 2.73 and 4 at 2.75 Å), 2 Pt at 2.73 Å and 4 Pd at 2.82 Å [cuboctahedron]", "Pd2": "6 Mn (2 at 2.65, 2 at 2.73 and 2 at 2.74 Å), 4 Pd at 2.82 Å and 2 Pt at 2.84 Å [cuboctahedron]", "Pt": "4 Mn at 2.71 Å and 8 Pd (4 at 2.73 and 4 at 2.84 Å) [cuboctahedron]"}, "shortest_distances_of_other_pairs_Å": {"Pt–Pt": 4.0}, "lowest_mixture_of_other_formulas": [{"formula": "MnPd2", "space_group": "Pnma", "share_of_atoms": 0.75, "formation_energy_eV_per_atom": -0.454, "structure_is_from": "the Materials Project"}, {"formula": "MnPt", "space_group": "P4/mmm", "share_of_atoms": 0.25, "formation_energy_eV_per_atom": -0.76, "structure_is_from": "the Materials Project"}], "energy_above_that_mixture_meV_per_atom": 27}, "run_times": {"relaxation_and_ground_state": ["The learned potential PET-OMat, first guess at the structure, which DFT may not use (8 atoms): 8 s on 4 vCPUs (AMD EPYC).", "r²SCAN single point, 6 runs (8 atoms, spin-polarised): from 11 s (90 k-points) to 25 s (360 k-points, light settings) on 4 vCPUs (AMD EPYC), summing to 1.8 min.", "r²SCAN single point, 12 runs (spin-polarised): from 14 s (16 atoms, 192 k-points, light settings) to 29 s (16 atoms, 180 k-points, light settings) on 16 vCPUs (AMD EPYC), summing to 3.9 min.", "r²SCAN relaxation, 3 runs (8 atoms, spin-polarised): from 14 s (300 k-points, 6 steps) to 21 s (800 k-points, 4 steps) on 16 vCPUs (AMD EPYC), summing to 51 s.", "r²SCAN single point with band energies (8 atoms, 800 k-points, bands at 283 k-points, spin-polarised): 17 s on 16 vCPUs (AMD EPYC).", "r²SCAN single point with density of states (8 atoms, 192 k-points, 1,536-point k-mesh for the density of states, spin-polarised): 17 s on 16 vCPUs (AMD EPYC).", "r²SCAN+SOC single point with density of states (8 atoms, 192 k-points, 1,536-point k-mesh for the density of states): 34 s on 16 vCPUs (AMD EPYC).", "Together these used 1.7 vCPU-hours."]}}